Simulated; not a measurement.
{"formula": "MnIn2Zr2S6", "space_group": "C2/m", "property": "band gap and magnetic moments under pressure", "method": {"name": "r²SCAN, from cells of slightly less and more volume with the shape and atoms relaxed, at 0 K", "program": "dft", "known_error": "In our tests of r²SCAN on nine mostly stiff crystals without moments, the gap's dE/d ln V was on average 1.0 eV from the measured one and its dE/dP 7 meV per GPa, though a soft crystal's error per GPa can be many times that, and those tests say nothing of a magnet's slopes."}, "notes": ["The remaining notes are on the crystal's structure and ground state.", "r²SCAN can choose the wrong magnetic order, or give one to a crystal that really has none."], "caution": "The crystal's structure or ground state is in some doubt; see the notes after the results.", "structure": {"cell": {"a": 6.409, "b": 11.139, "c": 7.728, "beta": 105.7}, "sites": [["Mn", "2a", 0, 0, 0], ["In", "4h", 0, 0.1645, 0.5], ["Zr", "4g", 0, 0.3334, 0], ["S", "4i", 0.2704, 0, 0.8084], ["S", "8j", 0.2338, 0.1708, 0.1968]], "relaxed_in": "r²SCAN", "starting_structure": "a calculated one from the Alexandria database"}, "values": {"gap_slope_with_pressure_meV_per_GPa": -175, "gap_slope_with_log_volume_eV": 6.66, "least_direct_gap_slope_with_log_volume_eV": 2.68, "log_moment_slope_with_log_volume": 0.04, "hydrostatic_bulk_modulus_GPa": 38.1}, "ground_state": {"method": "r²SCAN", "program": "dft", "energy_above_hull_meV_per_atom": 40, "band_gap_eV": 0.63, "magnetic_order": "antiferromagnetic"}, "notes_on_the_results": {"notes": ["With 2% less and more volume (steps of 0.02 in ln V), and the shape and atoms relaxed, in the same magnetic order, the pressure changes by +0.80 and −0.73 GPa, which is a bulk modulus of 38.1 GPa. Each 1% of volume changes a by 0.22%, b by 0.32% and c by 0.45%, and the angles too.", "The r²SCAN gap changes by −135 meV when squeezed and by +131 meV when stretched, so dE/d ln V is 6.66 eV and dE/dP is −174.9 meV per GPa.", "The least direct gap changes by −55 meV when squeezed and by +52 meV when stretched, so its dE/d ln V is 2.68 eV and its dE/dP is −70.4 meV per GPa.", "The integral of the spin density's size, which is 0.46 μB per atom, changes by −0.10% when squeezed and by +0.08% when stretched, so d ln m/d ln V is 0.04.", "The remaining notes are on the crystal's structure and ground state.", "Without a U, the gap in r²SCAN of a compound with moments on an open d shell can be several times too narrow."]}, "run_times": {"this_property": ["r²SCAN relaxation in a fixed cell, 7 runs (22 atoms, 80 k-points, spin-polarised): from 22 s (2 steps) to 47 s (4 steps) on 16 vCPUs (AMD EPYC), summing to 3.9 min.", "r²SCAN single point with band energies, 3 runs (22 atoms, 80 k-points, spin-polarised): from 29 s (bands at 41 k-points) to 53 s (bands at 45 k-points) on 16 vCPUs, summing to 1.9 min.", "Together these used 92 vCPU-minutes."]}}